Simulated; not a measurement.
{"formula": "ZnF2", "space_group": "P4_2/mnm", "property": "point defect", "of": {"defect": "interstitial H"}, "method": {"name": "r²SCAN supercell at one k-point, searched from several starting structures in PBEsol, relaxed in VASP, given its energies by single points in our DFT code, corrected for its size, and set against HSE06's band edges", "program": "VASP 6.6.1 for the supercells' structures, with our DFT code for their energies, our DFT code for the band edges and the permittivity, and pydefect 0.10.1 for the correction", "known_error": "Hydrogen's levels were 0.07 eV from measured ones on average in eight semiconductors, though in wide gaps it came out deep where a shallow state is also seen; formation energies were 0.5 eV off for Schottky and Frenkel pairs, nearly all in halides, and a like calculation of neutral oxygen vacancies was 0.8 eV off. All those tests but the oxygen vacancies' had VASP's energies for the supercells, and not our DFT code's. The cells weren't relaxed again in our DFT code, which would usually change the energies only slightly."}, "notes": ["Charges from +1 to −1 were calculated, in a supercell of 78 atoms whose images lie 9.9 Å apart. There, at one mean-value k-point, away from Γ, VASP relaxed twelve defect structures with PBEsol, and then, with r²SCAN, the best at each charge that the defect held. A relaxation stops, often at its first step in the second functional, once it is predicted to gain under 4 meV more in the first or 8 meV in the second, and that gain is counted. One that runs out of steps may have up to 50 meV left. The size correction (after Kumagai and Oba) uses a static permittivity of 6.4 to 8.1 by axis.", "The remaining notes are on the crystal's structure and ground state.", "The gap of a halide in r²SCAN is typically 25 to 35% too narrow, by our tests."], "caution": "Some of these results are doubtful; see the notes after them.", "values": {"host_band_gap_eV": 6.15, "stable_charges": [1, -1], "transition_levels": [{"charges": "+1/-1", "above_valence_band_eV": 5.18, "below_conduction_band_eV": 0.97}], "formation_energy_with_fermi_level_at_valence_band_top_eV": {"+1": -2.55, "-1": 7.81}, "formation_energy_with_fermi_level_in_mid_gap_eV": 0.53, "growth_for_these_energies": {"favours_the_defect": "most", "chemical_potentials_from_elements_at_0_K_eV": {"H": -0.71}, "in_equilibrium_with": ["H₂ gas at 1000 K and 1 bar"]}}, "structure": {"cell": {"a": 4.703, "c": 3.127}, "sites": [["Zn", "2a", 0, 0, 0], ["F", "4f", 0.3032, 0.3032, 0]], "relaxed_in": "r²SCAN", "starting_structure": "a measured one from the Crystallography Open Database"}, "ground_state": {"method": "r²SCAN", "program": "our DFT code", "energy_above_hull_meV_per_atom": 0, "magnetic_order": "none"}, "notes_on_the_results": {"notes": ["Aligned by the mean electrostatic potential, HSE06's valence-band top lies 1.40 eV below r²SCAN's, and its conduction-band bottom 0.54 eV above r²SCAN's, whose gap is 4.22 eV with the supercell's settings. Unless it is said below, a deep level stays put while those edges move, so its depth changes by that edge's shift.", "The formation energies and levels are from single points in our DFT code with r²SCAN, at the same k-point, on the structures that VASP relaxed: the perfect cell's and the defect's at charges of +1, 0 and −1. The elements' energies are our DFT code's too, as the chemical potentials are. The structures, the spins and the orbitals that decide which states count are VASP's. So are r²SCAN's own gap and band edges above.", "The level (+1/−1) takes more than one electron at once (negative U), and there the charge 0 lies 0.86 eV higher by a hydrogen-like estimate.", "At a charge of +1, it has 2 F at 1.13 to 1.18 Å. At a charge of −1, it has 2 Zn at 1.65 to 1.70 Å, and one F atom has moved 1.2 Å away from it.", "H₂ is taken as no richer than at 1000 K and 1 bar, and all else is at 0 K. Steam and hydrogen's other gaseous compounds are counted only as solids at 0 K, so in a crystal that hydrogen reduces easily the true formation energy is higher. With the Fermi level less than 2.55 eV above the valence-band top its energy is below zero, so it would form until it had pushed the Fermi level back.", "Only the nearest neighbours are listed, so longer bonds may be left out. HSE06 often makes so wide a gap too narrow, by a few tenths of an eV or, in the widest, by over 2 eV, so levels may lie further from one edge or both than is given, and one just inside the true gap may be missed. The edges' error also passes into the formation energies of charged states, and of those with a shallow or localised carrier."]}, "run_times": {"this_property": ["Our DFT code, r²SCAN single point, 5 runs: from 5 s (6 atoms, 128 k-points) to 49 s (79 atoms, 1 k-point, spin-polarised) on 4 vCPUs, summing to 2.2 min.", "Our DFT code, HSE06 single point with band energies (6 atoms, 64 k-points, bands at 2 k-points): 11 s on 16 vCPUs (AMD EPYC).", "Our DFT code, r²SCAN single point with band energies (6 atoms, 250 k-points, bands at 4 k-points): 6 s on 4 vCPUs (AMD EPYC).", "Our DFT code, r²SCAN DFPT Γ-point phonons, permittivity and Born charges with their ground state (6 atoms, 128 k-points, further k-points of its own for the field's response): 23 s on 4 vCPUs (AMD EPYC).", "pydefect, finite-size charge corrections, 12 runs: 2 to 3 s each on 4 vCPUs (AMD EPYC), summing to 28 s.", "Its runs, timed or not, include those on the perfect crystal, and any on an element, but not those behind its hull of competing phases."]}}